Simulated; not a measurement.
{"formula": "AgAuIn2O4", "space_group": "P-6m2", "property": "point defect", "of": {"defect": "O vacancy", "site": ["O", "2h", "1/3", "2/3", 0.336]}, "method": {"name": "r²SCAN supercell at one k-point, searched from several starting structures in PBEsol, corrected for its size, and set against HSE06's band edges", "program": "VASP 6.6.1, with our DFT code for the band edges and the permittivity, and pydefect 0.10.1 for the correction", "known_error": "Seven anion vacancies' levels were 0.6 eV from measured ones on average; formation energies were 0.5 eV off for Schottky and Frenkel pairs, nearly all in halides, and a like calculation of neutral oxygen vacancies was 0.8 eV off; those tests had no host whose gap r²SCAN closes."}, "notes": ["The remaining notes are on the crystal's structure and ground state.", "r²SCAN puts Cu's and Ag's filled d levels too high, so such a compound's gap is typically 0.8 to 1.5 eV too narrow, and can close."], "caution": "Some of these results are doubtful; see the notes after them.", "values": {"host_band_gap_eV": 0.73, "stable_charges": [0], "further_charges_may_be_stable": true, "transition_levels": [], "formation_energy_with_fermi_level_at_valence_band_top_eV": {"+1": 2.86, "0": 2.34}, "formation_energy_with_fermi_level_in_mid_gap_eV": 2.34, "growth_for_these_energies": {"chemical_potentials_from_elements_at_0_K_eV": {"O": -0.35}, "in_equilibrium_with": ["the phases into which the crystal would decompose, in its place", "solid AgAu₃ from the Materials Project", "solid In₂O₃ from the Materials Project", "solid AgAuO₂ from the Materials Project", "solid AgInO₂ from the Materials Project"]}}, "structure": {"cell": {"a": 3.301, "c": 12.506}, "sites": [["Ag", "1a", 0, 0, 0], ["Au", "1d", "1/3", "2/3", 0.5], ["In", "2i", "2/3", "1/3", 0.2519], ["O", "2g", 0, 0, 0.1667], ["O", "2h", "1/3", "2/3", 0.336]], "relaxed_in": "r²SCAN", "starting_structure": "a calculated one from the Open Quantum Materials Database"}, "ground_state": {"method": "r²SCAN", "program": "our DFT code", "energy_above_hull_meV_per_atom": 19, "magnetic_order": "none"}, "notes_on_the_results": {"notes": ["Charges from +2 to 0 were calculated, in a supercell of 72 atoms whose images lie 9.9 Å apart. There, at one mean-value k-point, away from Γ, VASP relaxed seven defect structures with PBEsol, and then, with r²SCAN, the best at each charge that the defect held. A relaxation stops, often at its first step in the second functional, once it is predicted to gain under 4 meV more in the first or 8 meV in the second, and that gain is counted. One that runs out of steps may have up to 50 meV left. The size correction (after Kumagai and Oba) uses a static permittivity of 7.4 to 8.8 by axis, from our DFT code's perturbation theory with r²SCAN. That functional gives this crystal next to no gap, so the permittivity is a rough one, from a coarse k-mesh that avoids the points of high symmetry, and with the response to a field in HSE06. Of two sites it is on the one that is lowest at a charge of +2, by 0.10 eV in PBEsol. Its other charges were started only there, and on another site its levels may differ.", "Aligned by the mean electrostatic potential, HSE06's valence-band top lies 0.47 eV below r²SCAN's, and its conduction-band bottom 0.23 eV above r²SCAN's, whose gap is 0.03 eV with the supercell's settings. Since its bands meet or nearly do, r²SCAN's edges needn't be the same states as HSE06's, so whatever rests on them is rough. Spin–orbit coupling is left out, and may narrow that gap by up to a few tenths of an eV. Unless it is said below, a deep level stays put while those edges move, so its depth changes by that edge's shift.", "The defect is neutral at every Fermi level, with no level in the gap.", "At a charge of 0, its nearest Au (at first 2.05 Å away) moves about 0.85 Å inwards, and its 3 nearest In (at first 2.18 Å away) move about 0.05 Å inwards.", "By these energies the crystal can't form from O₂ at 1000 K and 1 bar (−1.10 eV for O), so, of the growths that its competing phases allow, the one that needs the least of that gas is taken, whether or not it is the best. These energies put the crystal 19 meV per atom above its competing phases of other formulas, which is within the functional's error, so it is taken as level with them, which narrows the chemical potentials' range or fixes them.", "No run was made at a negative charge, since the search stops where PBEsol shows no level of the defect's own for more electrons, so such a state isn't ruled out.", "At a charge of +1, where it isn't stable, the last carriers may be the band's own, which only so small a cell holds near the defect.", "The remaining notes are on the crystal's structure and ground state.", "Spin–orbit coupling takes the ground state's density of states at the Fermi level from 0.02 to 0.11 per eV per atom."]}, "run_times": {"this_property": ["Our DFT code, r²SCAN single point (8 atoms, 98 k-points): 6 s on 4 vCPUs (AMD EPYC).", "Our DFT code, HSE06 single point with band energies (8 atoms, 192 k-points, bands at 4 k-points): 58 s on 16 vCPUs (AMD EPYC).", "Our DFT code, HSE06 single point (8 atoms, 192 k-points): 23 s on 16 vCPUs (AMD EPYC).", "Our DFT code, r²SCAN single point with band energies (8 atoms, 243 k-points, bands at 4 k-points): 11 s on 4 vCPUs (AMD EPYC).", "Our DFT code, r²SCAN DFPT permittivity and Born charges with their ground state (8 atoms, 98 k-points): 4.7 min on 4 vCPUs (AMD EPYC).", "Our DFT code, HSE06 DFPT permittivity and Born charges with their ground state (8 atoms, 98 k-points): 16 min on 16 vCPUs (AMD EPYC).", "Our DFT code, r²SCAN DFPT Γ-point phonons with their ground state (8 atoms, 98 k-points): 22 min on 4 vCPUs (AMD EPYC).", "pydefect, finite-size charge corrections, 5 runs: 2 to 3 s each on 4 vCPUs (AMD EPYC), summing to 13 s.", "Its runs, timed or not, include those on the perfect crystal, and any on an element, but not those behind its hull of competing phases."]}}